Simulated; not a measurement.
{"formula": "Ca2NiCoSi4O12", "space_group": "C2", "property": "lattice thermal conductivity", "of": {"temperature_K": 600}, "method": {"name": "the phonons' Boltzmann equation with three-phonon, four-phonon and isotope scattering but none by spins, and wave-like tunnelling between branches, on forces from r²SCAN+U", "program": "The DFT code, phono3py 4.13 and FourPhonon 1.3, with our own scripts for the force constants", "known_error": "In our test of r²SCAN near 300 K on 44 crystals that are bonded in three dimensions, it lay typically 13% above single crystals' measured values and 50% above polycrystals', and one in ten was off by a factor of 2. None of those was a metal or a magnet, or held hydrogen."}, "notes": ["The crystal is taken as perfectly ordered, and any mixing of its elements on one kind of site, as in a solid solution, would usually lower the conductivity, and greatly if their masses differ widely.", "The conductivity is a mean over directions, for the perfect lattice as it is at 0 K, whether or not that survives to this temperature.", "The force constants were fitted to the forces in 70 randomly displaced supercells, with Born charges found by perturbation theory with PBEsol+U, on the crystal as relaxed in that, with a U of 3.32 eV on Co and 6.2 eV on Ni.", "The strongest bonds set the cubic forces' share, which says little of a loosely held atom.", "The carriers' medians are weighted by the heat that each mode carries, and that of the free path needn't be the product of the other two. These medians follow whichever modes still carry the heat, so more scattering can raise them.", "Branches are counted from the lowest at each wavevector.", "The phonons' mesh has 350 wavevectors, and a listed mode's share of the heat is that of all its equivalent wavevectors together. The modes nearest Γ also stand for the longer waves that the mesh misses, so their shares, and those of the lowest frequencies, depend on the mesh.", "Tunnelling between branches is in the conductivity, and is left out of the shares of the heat and of the medians.", "An element's sites are numbered in the order in which the structure lists them.", "The heat capacity and the diffusivity too are the vibrations' alone.", "Wavevectors q are in the reciprocal axes of the conventional cell.", "The remaining notes are on the crystal's structure and ground state.", "In our tests on oxides, the gap in r²SCAN with a U missed measured ones by 0.5 eV on average, and was about as often too wide as too narrow.", "r²SCAN+U can choose the wrong magnetic order, or give one to a crystal that really has none."], "caution": "Some of these results are doubtful; see the notes after them.", "structure": {"cell": {"a": 9.801, "b": 8.915, "c": 5.249, "beta": 105.81}, "sites": [["Ca", "2a", 0, 0, 0], ["Ca", "2b", 0, 0.4039, 0.5], ["Ni", "2a", 0, 0.6106, 0], ["Co", "2b", 0, 0.7936, 0.5], ["Si", "4c", 0.2131, 0.1092, 0.521], ["Si", "4c", 0.2124, 0.295, 0.0194], ["O", "4c", 0.1167, 0.6134, 0.3915], ["O", "4c", 0.1174, 0.7893, 0.8982], ["O", "4c", 0.1386, 0.4524, 0.9284], ["O", "4c", 0.1398, 0.952, 0.4283], ["O", "4c", 0.1482, 0.1832, 0.755], ["O", "4c", 0.1498, 0.2208, 0.2561]], "relaxed_in": "r²SCAN+U (U = 2.4 eV on Ni and 2.3 eV on Co)", "starting_structure": "a calculated one from the Materials Project"}, "values": {"conductivity_W_per_m_K": 3.9, "conductivity_by_axis_W_per_m_K": {"a": 3.2, "b": 2.9, "c": 5.6}, "isotopically_pure_conductivity_W_per_m_K": 3.9, "conductivity_in_100_nm_grains_W_per_m_K": 3.4, "conductivity_by_axis_within_one_100_nm_grain_W_per_m_K": {"a": 2.7, "b": 2.5, "c": 5.0}, "frequency_below_which_heat_is_carried_in_100_nm_grains_cm-1": {"50%": 112, "90%": 456}, "percent_of_heat_by_the_lowest_three_branches_in_100_nm_grains": 53, "lattice_thermal_diffusivity_mm2_per_s": 1.2, "isochoric_heat_capacity_MJ_per_m3_K": 3.3, "heat_carriers": {"median_free_path_nm": 8.7, "median_speed_km_per_s": 3.7, "median_lifetime_ps": 2.4, "percent_of_heat_capacity_that_carries_half_the_heat": 1.0}, "frequency_below_which_heat_is_carried_cm-1": {"50%": 92, "90%": 399}, "percent_of_heat_by_frequency_cm-1": {"0 to 100": 54, "100 to 200": 23, "200 to 300": 11, "300 to 400": 3, "400 to 500": 3, "500 to 600": 2, "over 600": 5}, "percent_of_heat_by_branch": {"1": 20, "2": 21, "3": 20, "4": 4, "5": 2, "6": 2, "7 to 60": 32}, "modes_that_carry_the_most_heat": [{"branch": 3, "at": "q = (1/5, 0, 0)", "equivalent_wavevectors": 2, "frequency_cm-1": 55, "speed_km_per_s": 7.6, "lifetime_ps": 14, "percent_of_heat": 4.4}, {"branch": 3, "at": "q = (0, 0, 1/7)", "equivalent_wavevectors": 2, "frequency_cm-1": 78, "speed_km_per_s": 7.6, "lifetime_ps": 5.9, "percent_of_heat": 2.5}, {"branch": 1, "at": "q = (1/5, 1/5, 0)", "equivalent_wavevectors": 4, "frequency_cm-1": 38, "speed_km_per_s": 3.6, "lifetime_ps": 19, "percent_of_heat": 2.5}, {"branch": 3, "at": "q = (0, 1/5, 0)", "equivalent_wavevectors": 2, "frequency_cm-1": 51, "speed_km_per_s": 6.7, "lifetime_ps": 8.9, "percent_of_heat": 2.4}, {"branch": 2, "at": "q = (0, 0, 1/7)", "equivalent_wavevectors": 2, "frequency_cm-1": 41, "speed_km_per_s": 4.2, "lifetime_ps": 18, "percent_of_heat": 2.4}, {"branch": 3, "at": "q = (0, 1/5, 1/7)", "equivalent_wavevectors": 4, "frequency_cm-1": 92, "speed_km_per_s": 6.7, "lifetime_ps": 4.1, "percent_of_heat": 2.1}, {"branch": 2, "at": "q = (0, 1/5, 0)", "equivalent_wavevectors": 2, "frequency_cm-1": 34, "speed_km_per_s": 4.2, "lifetime_ps": 18, "percent_of_heat": 2.0}, {"branch": 3, "at": "q = (1/5, 1/5, 0)", "equivalent_wavevectors": 4, "frequency_cm-1": 76, "speed_km_per_s": 6.9, "lifetime_ps": 3.4, "percent_of_heat": 1.6}], "heat_capacity_weighted_anharmonic_linewidth_percent_of_frequency": 3.0, "cubic_forces_at_classical_thermal_displacements_percent_of_harmonic": 19, "four_phonon_percent_of_heat_carrying_phonons_scattering": 14, "tunnelling_percent_of_conductivity": 22}, "ground_state": {"method": "r²SCAN+U", "program": "dft", "energy_above_hull_meV_per_atom": 0, "magnetic_order": "antiferromagnetic"}, "notes_on_the_results": {"notes": ["Those differ slightly, which adds to the error of any difference between the runs, and can by itself fail a check.", "The forces are those of the antiferromagnetic state that was calculated, at 0 K. Its spins or orbitals then have less symmetry than the crystal, so the fit averages the force constants over their domains, and misses the harmonic forces by 0.8%. Heat that the spins carry is left out, and so is their scattering of phonons. That scattering would lower the lattice's part, above all where the spins are disordered. In our test at 300 K, MnF₂, MnO and MnTe, and NiO and Fe₂O₃ with a U, came out at 0.7 to 1.4 times their measured conductivities, but Cr₂O₃ at 3.4 times.", "The conductivity would be 14% higher without four-phonon scattering, and unchanged in the relaxation-time approximation.", "Our own correction for the longest sound waves, which phono3py's mesh samples poorly, gives 11% of the conductivity.", "The grains' walls are taken to scatter every phonon. The conductivity in grains includes 0.85 W/(m K) of tunnelling, which was calculated again with the walls' scattering added to the modes' widths. The values by axis within one grain include tunnelling.", "Tunnelling isn't calculated again for the mean values without four-phonon scattering and with one isotope of each element, but is held at 0.85 W/(m K).", "By the fitted force constants, the lowest optical mode at Γ is 111 cm⁻¹, with 69% of its kinetic energy on Ca (43% on Ca2 and 27% on Ca1), 13% on O and 12% on Si; and the lowest mode of the waves that double the cell, at q = (1/2, 1/2, 0), is 79 cm⁻¹, with 28% of its kinetic energy on Ca (15% on Ca2 and 14% on Ca1), 28% on O, 17% on Si, 14% on Co and 13% on Ni. A mode can be low because its atoms are heavy, so these shares needn't show which atom is held most loosely.", "A separate calculation of its harmonic spectrum, by frozen waves, found no imaginary mode at its own wavevectors."]}, "run_times": {"this_property": ["Drawing of randomly displaced supercells: 6 s on 4 vCPUs (AMD EPYC).", "r²SCAN+U single point, 72 runs (spin-polarised): from 38 s (120 atoms, 2 k-points) to 11 min (200 atoms, 4 k-points) on 16 vCPUs (AMD EPYC), summing to 3.4 h.", "r²SCAN+U single point, with its SCF unconverged (200 atoms, 4 k-points, spin-polarised): 94 min on 16 vCPUs (AMD EPYC).", "r²SCAN+U single point (200 atoms, 4 k-points, spin-polarised): 79 min on 32 vCPUs (Intel Xeon).", "r²SCAN+U single point (200 atoms, 1 k-point, spin-polarised): 18 min on 16 vCPUs (AMD EPYC).", "PBEsol+U single point, 2 runs (40 atoms, 24 k-points, spin-polarised): 16 to 28 s each on 16 vCPUs (AMD EPYC).", "PBEsol+U search for the lowest filling of the orbitals (40 atoms, 6 k-points, spin-polarised, light settings): 2.1 min on 4 vCPUs (AMD EPYC).", "PBEsol+U relaxation, 2 runs (40 atoms, spin-polarised): 47 s (24 k-points, 7 steps) and 52 s (84 k-points, 2 steps) on 16 vCPUs (AMD EPYC).", "PBEsol+U single point with band energies, 2 runs (40 atoms, 84 k-points, spin-polarised): 65 s (bands at 28 k-points) and 1.7 min (bands at 68 k-points) on 16 vCPUs (AMD EPYC).", "PBEsol+U DFPT permittivity and Born charges with their ground state (40 atoms, 24 k-points, 48-point k-mesh for the field's response in a reduced basis, spin-polarised): 8.2 min on 16 vCPUs (AMD EPYC).", "phono3py and FourPhonon, phonon Boltzmann transport with three-phonon scattering and randomly sampled four-phonon processes, after a fit of force constants to given forces (20 atoms, 350 three-phonon q-points): 17 min on 16 vCPUs (AMD EPYC).", "Together these used 134 vCPU-hours."]}}